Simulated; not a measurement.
{"formula": "Cu2ZrAl", "space_group": "Fm-3m", "property": "orbital make-up of the electronic states", "method": {"name": "r²SCAN, with Löwdin's projections of the states", "program": "our DFT code", "known_error": "In our tests on 61 crystals, our DFT code and VASP agreed within 0.05 eV on a centre and 1 point on a share nine times in ten, but another choice of orbitals often changes a share by 10 to 60% of itself, and typically moves a centre by 0.1 eV, or by 0.3 for an early metal's d and 0.7 for a metal's p."}, "notes": ["Our DFT code projects the states on free atoms' orbitals, made orthogonal by Löwdin's method, and our own script averages over energy, so counts and shares are approximate.", "A shell's centre is the mean energy of the middle 80% of its filled states, over all its element's atoms, and its marks are the means around their 10% and 90% points. Its count includes its share of the bonds, so a formally empty shell has one too.", "Energies are from the Fermi level, and states are counted down to −12 eV, or −17 for Zr 4d and Al 3p. A shell may have gaps between its marks, so its centre is a mean and needn't be a level. Weight in a distant band can pull a mark far out, and the centre too.", "Densities of states are of both spins, and are converged to about 5%, except beside narrow peaks and in dips. Those at the Fermi level are averaged over about 0.1 eV, so beside a steep edge they take in its tail.", "The rest of the states lies in shells that aren't named, such as most elements' outer s, or in no orbital, as between the atoms. Most metals' empty p shells aren't projected on, so their neighbours' counts and shares take in part of that weight."], "structure": {"cell": {"a": 6.203}, "sites": [["Cu", "8c", 0.25, 0.25, 0.25], ["Zr", "4a", 0, 0, 0], ["Al", "4b", 0.5, 0.5, 0.5]], "relaxed_in": "r²SCAN", "starting_structure": "a calculated one from the Materials Project"}, "values": {"filled_shells": {"Cu 3d": {"electrons_per_atom": 9.7, "centre_eV": -3.89, "lower_mark_eV": -4.7, "upper_mark_eV": -2.9}, "Zr 4d": {"electrons_per_atom": 3.4, "centre_eV": -2.94, "lower_mark_eV": -5.8, "upper_mark_eV": -0.7}, "Al 3p": {"electrons_per_atom": 2.7, "centre_eV": -3.43, "lower_mark_eV": -6.2, "upper_mark_eV": -1.1}}, "states_at_the_fermi_level_per_eV_per_atom": 0.3, "mean_states_per_eV_per_atom_in_ranges_from_the_fermi_level": {"−1.5 to 0 eV": 0.37, "−0.3 to 0 eV": 0.28, "0 to 0.3 eV": 0.35, "0 to 1.5 eV": 0.48}, "shares_at_the_fermi_level_percent": {"Zr 4d": 54, "Al 3p": 17, "Cu 3d": 13, "the rest": 16}, "states_at_the_fermi_level_per_eV_per_atom_of_its_element": {"Cu 3d": 0.08, "Zr 4d": 0.65, "Al 3p": 0.2}}, "ground_state": {"method": "r²SCAN", "program": "our DFT code", "energy_above_hull_meV_per_atom": 7, "magnetic_order": "none"}, "notes_on_the_results": {"notes": ["Within 1.5 eV of the Fermi level the density of states, per eV and atom and averaged over about 0.1 eV, is highest (0.87) at +1.35 eV. Within 1.5 eV of the Fermi level it is lowest (0.18) at +0.60 eV."]}, "run_times": {"this_property": ["Our DFT code, r²SCAN single point with density of states (4 atoms, 10×10×10 k-mesh, 18×18×18 k-mesh for the density of states): 5 s on 4 vCPUs (AMD EPYC)."]}}